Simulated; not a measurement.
{"material": "TaPt₂ on AlGaN₂(0001)", "family": "contacts to nitride semiconductors", "design": {"semiconductor": "AlGaN2", "face": "(0001)", "contact": "TaPt2"}, "name": "TaPt₂ on AlGaN₂(0001)", "semiconductor": "AlGaN2", "semiconductor_face": "(0001)", "contact": "TaPt2", "contact_structure": "relaxed from COD 1523693", "contact_space_group": "Cmcm", "spin": "none, so any magnetic order is left out", "terminating_element": null, "segregated_element": null, "method": "Periodic cells of alternating semiconductor and contact, each with two interfaces and its own orientation of the contact, which takes the strain. The learned potential PET-MAD chose each cell's endings and arrangement. Our DFT code then relaxed all but the semiconductor's middle in r²SCAN (PAW, 480 eV). A barrier joins r²SCAN's Fermi level to the bulk's HSE06 band edges through the electrostatic potential in that middle, with spin–orbit coupling in the valence edge. It is the named face's, and the interface energy is the mean of that face's and the opposite one's. The interface energy is against the bulk semiconductor and the strained contact, whose strain energy is the learned potential's, at the chemical potentials given, which are in the middle of any range that is left free, and against the pure element for any added atoms. That with no reservoir has each cell at the potentials that favour it least, of those that the two crystals allow with the difference between the two mixed elements held as given. A relaxation has settled once its forces are under 0.12 eV/Å and the next step promises under 0.03 eV, or once they are under 0.35 eV/Å and two steps have gained under 0.03 eV.", "check_against_measurements": {"summary": "This method failed its comparison with measurements on such contacts. Against published electron barriers of 13 contacts on GaN and AlN, it was 1.16 eV off (root mean square), though studies of n-type and p-type layers differ by more than that among themselves. Within one study, the difference between two contacts was 1.00 eV off, which is worse than the 0.42 eV of predicting none. AlGaN₂, BN, most compounds and interface energies are unchecked. That comparison came before the search was made to favour stoichiometric faces, and a rerun of most of its cases was still worse than predicting none. The calculated gaps of GaN and AlN are 3.15 and 5.61 eV, against a measured 3.43 (Liu et al., MRS Proceedings) and 6.02 (Physical Review B 82, 075208, 2010). So these values are this method's, and aren't known to be a real contact's.", "properties": {}}, "notes": ["with one cell, the barrier is that of the arrangement found, and another search could give a different one", "across this face the ordered alloy is a stack of pure planes, and each face is tried with only three of its four endings, so which parent compound's layer the contact meets, and a surplus of up to a plane, needn't be a preference", "on this polar face the barrier is rough, as the potential's slope in the semiconductor's middle is followed in a straight line to the face", "every interface is clean and at 0 K; the search lets the outer 3 to 4 Å of each crystal mix, which for a reactive metal can take up most or all of the contact, as that may be only 11 Å thick", "the search is short and can miss the lowest arrangement, and the barriers have no image lowering or band bending", "the k-mesh is shifted to leave out the zone's centre, so states at a band's very edge aren't sampled; a negative barrier means that the Fermi level lies in the band, and its size is rough", "VASP supplied the band edges' small steps from the k-mesh to the true extrema, and the spin–orbit shift", "the two mixed elements' chemical potentials differ as the energies of formation of AlN and GaN do, or as nearly as the contact allows", "in choosing the cells, any more or less N than a stoichiometric face has was priced at whichever end of the semiconductor's range of chemical potentials favours it least", "AlGaN₂ is an ordered crystal, which stands for the alloy with equal parts", "the search could add or remove outer atoms, so the element that meets the contact needn't be the one that usually ends this face"], "electron_barrier_eV": 1.34, "hole_barrier_eV": 2.84, "hse06_band_gap_eV": 4.18, "interface_energy_J_per_m2": 1.94, "interface_energy_with_no_reservoir_J_per_m2": 1.94, "values_are": "means over the cells", "cells_without_a_result": 0, "barrier_standard_error_eV": 0.27, "barrier_standard_error_is": "from the 0.27 eV by which such a contact's cells usually scatter", "chemical_potentials_against_the_elements_eV": {"Al": -2.6, "Ga": -0.65, "N": -0.65, "Ta": -1.23, "Pt": -0.61}, "cells": [{"contact_face": "(001)", "contact_strains_percent": [-0.1, -1.3], "area_angstrom2": 60.0, "formula": "Al28Ga35N63Pt36Ta18", "electron_barrier_eV": 1.34, "hole_barrier_eV": 2.84, "interface_energy_J_per_m2": 1.94, "rough_electron_barrier_at_the_opposite_face_eV": 2.09, "k_mesh": [4, 4, 1], "largest_force_eV_per_angstrom": 0.088, "relaxation_settled": true, "thickest_mixed_layer_angstrom": 0.0, "contact_atoms": 54, "contact_atoms_over_3.6_angstrom_from_the_semiconductors": 36, "structure_from_the_learned_potential": {"lattice_angstrom": [[-1.573, 8.172, 0.0], [-6.291, -5.448, 0.0], [1.162, 5.729, 37.897]], "species": ["Pt", "Pt", "Pt", "Ta", "Ta", "Pt", "Ta", "Pt", "Pt", "Pt", "Pt", "Pt", "Pt", "Pt", "Ta", "Pt", "Ta", "Ta", "N", "N", "N", "N", "N", "N", "N", "Ga", "Ga", "Ga", "Ga", "Ga", "Ga", "Ga", "N", "N", "N", "N", "N", "N", "N", "Al", "Al", "Al", "Al", "Al", "Al", "Al", "N", "N", "N", "N", "N", "N", "N", "Ga", "Ga", "Ga", "Ga", "Ga", "Ga", "Ga", "N", "N", "N", "N", "N", "N", "N", "Al", "Al", "Al", "Al", "Al", "Al", "Al", "N", "N", "N", "N", "N", "N", "N", "Ga", "Ga", "Ga", "Ga", "Ga", "Ga", "Ga", "N", "N", "N", "N", "N", "N", "N", "Al", "Al", "Al", "Al", "Al", "Al", "Al", "N", "N", "N", "N", "N", "N", "N", "Ga", "Ga", "Ga", "Ga", "Ga", "Ga", "Ga", "Al", "N", "N", "N", "N", "N", "N", "N", "Al", "Al", "Al", "Al", "Al", "Al", "N", "N", "N", "Ga", "N", "N", "N", "Ga", "Ga", "Ga", "Ga", "Ga", "Ga", "N", "Ta", "Pt", "Pt", "Pt", "Pt", "Pt", "Pt", "Ta", "Ta", "Pt", "Pt", "Pt", "Ta", "Pt", "Ta", "Pt", "Pt", "Ta", "Ta", "Ta", "Ta", "Pt", "Pt", "Pt", "Pt", "Pt", "Pt", "Ta", "Ta", "Ta", "Pt", "Pt", "Pt", "Pt", "Pt", "Pt"], "cartesian_positions_angstrom": [[-3.914, -2.758, -15.441], [-0.305, 3.676, -15.2], [-4.951, 2.776, -15.428], [-5.962, -4.568, -15.129], [-4.434, -0.001, -15.311], [-2.364, 1.707, -14.923], [-2.923, 4.499, -14.916], [-7.025, 0.892, -15.025], [-1.837, -0.942, -14.795], [-6.23, -3.282, -12.933], [-4.7, 1.4, -13.076], [-4.248, -1.338, -13.081], [-2.443, 3.183, -12.623], [-7.464, 2.241, -12.689], [-6.729, -0.382, -12.599], [-3.257, 5.78, -12.501], [-2.208, 0.371, -12.435], [-5.32, 4.028, -12.313], [-4.605, -2.857, -10.617], [-3.059, 0.07, -10.56], [-4.802, 2.849, -10.584], [-6.321, -0.088, -10.612], [-1.605, 8.141, -10.536], [-1.61, 2.732, -10.456], [-3.156, 5.47, -10.361], [-4.652, -0.966, -10.051], [-6.281, -3.636, -9.946], [-3.213, 1.889, -9.884], [-6.304, 1.787, -9.943], [-1.55, -0.904, -9.764], [-1.601, 4.514, -9.797], [-4.679, 4.577, -9.652], [-4.705, -0.924, -8.018], [-6.285, -3.633, -7.944], [-3.179, 1.825, -7.918], [-6.287, 1.802, -7.954], [-1.57, -0.898, -7.842], [-1.569, 4.542, -7.861], [-4.713, 4.541, -7.774], [-3.166, 0.004, -7.34], [-6.267, -0.01, -7.354], [-1.576, 2.708, -7.334], [-7.845, 2.733, -7.323], [-4.742, -2.707, -7.317], [-4.735, 2.702, -7.287], [-3.123, 5.46, -7.248], [-4.729, -2.711, -5.432], [-6.281, -0.002, -5.456], [-3.156, 0.001, -5.447], [-4.727, 2.717, -5.414], [0.01, 0.003, -5.436], [-1.576, 2.714, -5.442], [-3.139, 5.451, -5.386], [-6.293, -3.63, -4.756], [-1.56, 4.533, -4.758], [-4.719, -0.902, -4.752], [-6.295, 1.807, -4.752], [-1.574, -0.894, -4.757], [-3.147, 1.814, -4.756], [-4.727, 4.542, -4.754], [-6.291, -3.632, -2.798], [-1.573, 4.54, -2.798], [-4.718, -0.908, -2.798], [-6.291, 1.816, -2.798], [-1.573, -0.908, -2.798], [-3.145, 1.816, -2.798], [-4.718, 4.54, -2.798], [-4.718, -2.724, -2.226], [-6.291, 0.0, -2.226], [-3.145, 0.0, -2.226], [-4.718, 2.724, -2.226], [0.0, 0.0, -2.226], [-1.573, 2.724, -2.226], [-3.145, 5.448, -2.226], [-4.718, -2.724, -0.334], [-6.291, 0.0, -0.334], [-3.145, 0.0, -0.334], [-4.718, 2.724, -0.334], [0.0, 0.0, -0.334], [-1.573, 2.724, -0.334], [-3.145, 5.448, -0.334], [-6.291, -3.632, 0.334], [-1.573, 4.54, 0.334], [-4.718, -0.908, 0.334], [-6.291, 1.816, 0.334], [-1.573, -0.908, 0.334], [-3.145, 1.816, 0.334], [-4.718, 4.54, 0.334], [-6.291, -3.632, 2.3], [-1.573, 4.54, 2.3], [-4.718, -0.908, 2.3], [-6.291, 1.816, 2.3], [-1.573, -0.908, 2.3], [-3.145, 1.816, 2.3], [-4.718, 4.54, 2.3], [-4.718, -2.724, 2.872], [-6.291, 0.0, 2.872], [-3.145, 0.0, 2.872], [-4.718, 2.724, 2.872], [0.0, 0.0, 2.872], [-1.573, 2.724, 2.872], [-3.145, 5.448, 2.872], [-4.722, -2.721, 4.772], [-6.286, 0.001, 4.768], [-3.154, 0.009, 4.773], [-4.723, 2.719, 4.769], [0.007, 0.001, 4.775], [-1.575, 2.721, 4.772], [-3.149, 5.445, 4.803], [-6.292, -3.629, 5.429], [-1.547, 4.53, 5.4], [-4.72, -0.908, 5.436], [-6.285, 1.809, 5.44], [-1.577, -0.881, 5.389], [-3.151, 1.826, 5.438], [-4.744, 4.522, 5.404], [-3.146, 5.448, 7.655], [-4.727, -0.913, 7.398], [-3.149, 1.828, 7.404], [-6.278, 1.808, 7.405], [-1.564, 4.547, 7.411], [-1.581, -0.903, 7.396], [-4.72, 4.528, 7.422], [-6.291, -3.629, 7.391], [-1.557, 8.171, 7.935], [-4.723, -2.72, 7.98], [-1.575, 2.725, 7.975], [-3.17, 0.012, 7.958], [-6.281, 0.003, 8.014], [-4.719, 2.708, 8.026], [-4.71, -2.739, 9.858], [-1.562, 8.155, 9.799], [-1.572, 2.742, 9.853], [-6.303, -3.67, 10.536], [-3.183, 0.019, 9.827], [-6.28, -0.011, 9.911], [-4.734, 2.709, 9.934], [-4.699, -0.938, 10.64], [-6.344, 1.798, 10.649], [-3.112, 1.822, 10.627], [-1.585, -0.728, 10.57], [-1.425, 4.447, 10.769], [-4.851, 4.477, 10.735], [-3.136, 5.492, 10.741], [-3.136, 5.7, 12.824], [-2.007, 0.358, 12.791], [-7.297, 2.047, 13.071], [-4.157, -1.463, 13.07], [-2.656, 2.945, 12.973], [-6.828, -0.692, 13.194], [-5.275, 3.936, 13.169], [-4.714, 1.17, 13.294], [-6.222, -3.314, 13.313], [-1.661, -1.045, 15.196], [-2.711, 4.465, 15.271], [-5.872, -4.658, 15.622], [-3.771, -2.855, 15.552], [-4.283, -0.105, 15.571], [-6.966, 0.781, 15.608], [-6.383, -1.967, 15.718], [-4.795, 2.567, 15.596], [-2.223, 1.691, 15.404], [-4.691, 1.199, 17.965], [-6.25, -3.339, 18.054], [-3.08, 5.764, 17.758], [-7.3, 2.089, 18.124], [-2.568, 2.995, 17.686], [-4.139, -1.545, 17.944], [-6.791, -0.576, 18.136], [-2.047, 0.331, 17.68], [-5.203, 3.979, 17.97], [-7.122, 0.741, 20.496], [-2.381, 1.658, 20.175], [-3.988, -2.886, 20.368], [-4.511, -0.161, 20.369], [-6.075, -4.676, 20.57], [-2.909, 4.423, 20.086], [-4.998, 2.51, 20.349], [-6.599, -2.014, 20.589], [-1.861, -1.101, 20.089]]}, "structure_relaxed_in_r2scan": {"lattice_angstrom": [[-1.573, 8.172, 0.0], [-6.291, -5.448, 0.0], [1.345, 5.748, 37.81]], "species": ["Pt", "Pt", "Pt", "Ta", "Ta", "Pt", "Ta", "Pt", "Pt", "Pt", "Pt", "Pt", "Pt", "Pt", "Ta", "Pt", "Ta", "Ta", "N", "N", "N", "N", "N", "N", "N", "Ga", "Ga", "Ga", "Ga", "Ga", "Ga", "Ga", "N", "N", "N", "N", "N", "N", "N", "Al", "Al", "Al", "Al", "Al", "Al", "Al", "N", "N", "N", "N", "N", "N", "N", "Ga", "Ga", "Ga", "Ga", "Ga", "Ga", "Ga", "N", "N", "N", "N", "N", "N", "N", "Al", "Al", "Al", "Al", "Al", "Al", "Al", "N", "N", "N", "N", "N", "N", "N", "Ga", "Ga", "Ga", "Ga", "Ga", "Ga", "Ga", "N", "N", "N", "N", "N", "N", "N", "Al", "Al", "Al", "Al", "Al", "Al", "Al", "N", "N", "N", "N", "N", "N", "N", "Ga", "Ga", "Ga", "Ga", "Ga", "Ga", "Ga", "Al", "N", "N", "N", "N", "N", "N", "N", "Al", "Al", "Al", "Al", "Al", "Al", "N", "N", "N", "Ga", "N", "N", "N", "Ga", "Ga", "Ga", "Ga", "Ga", "Ga", "N", "Ta", "Pt", "Pt", "Pt", "Pt", "Pt", "Pt", "Ta", "Ta", "Pt", "Pt", "Pt", "Ta", "Pt", "Ta", "Pt", "Pt", "Ta", "Ta", "Ta", "Ta", "Pt", "Pt", "Pt", "Pt", "Pt", "Pt", "Ta", "Ta", "Ta", "Pt", "Pt", "Pt", "Pt", "Pt", "Pt"], "cartesian_positions_angstrom": [[-3.914, -2.756, -15.336], [-0.314, 3.658, -15.204], [-5.01, 2.782, -15.263], [-6.009, -4.578, -15.088], [-4.457, -0.008, -15.228], [-2.393, 1.703, -14.993], [-2.909, 4.519, -14.921], [-7.059, 0.853, -14.993], [-1.829, -0.928, -14.806], [-6.172, -3.284, -12.921], [-4.64, 1.404, -12.981], [-4.248, -1.333, -13.014], [-2.378, 3.189, -12.662], [-7.47, 2.219, -12.681], [-6.691, -0.381, -12.597], [-3.28, 5.756, -12.51], [-2.185, 0.378, -12.468], [-5.272, 3.99, -12.431], [-4.627, -2.842, -10.578], [-3.043, 0.065, -10.549], [-4.788, 2.842, -10.596], [-6.317, -0.065, -10.597], [-1.591, 8.133, -10.491], [-1.604, 2.733, -10.442], [-3.158, 5.47, -10.35], [-4.646, -0.963, -10.049], [-6.279, -3.641, -9.933], [-3.206, 1.884, -9.89], [-6.293, 1.804, -9.925], [-1.546, -0.906, -9.765], [-1.602, 4.519, -9.806], [-4.691, 4.57, -9.687], [-4.706, -0.915, -7.99], [-6.287, -3.634, -7.917], [-3.178, 1.824, -7.905], [-6.281, 1.805, -7.926], [-1.572, -0.898, -7.826], [-1.568, 4.544, -7.854], [-4.714, 4.537, -7.784], [-3.164, 0.004, -7.337], [-6.268, -0.009, -7.349], [-1.575, 2.71, -7.34], [-7.847, 2.732, -7.324], [-4.737, -2.707, -7.327], [-4.731, 2.708, -7.289], [-3.129, 5.457, -7.266], [-4.725, -2.713, -5.426], [-6.281, -0.003, -5.44], [-3.153, 0.002, -5.432], [-4.724, 2.719, -5.403], [0.01, 0.002, -5.424], [-1.576, 2.716, -5.433], [-3.139, 5.449, -5.387], [-6.291, -3.63, -4.765], [-1.562, 4.533, -4.767], [-4.718, -0.904, -4.759], [-6.293, 1.807, -4.758], [-1.572, -0.898, -4.766], [-3.146, 1.814, -4.762], [-4.725, 4.543, -4.763], [-6.291, -3.632, -2.798], [-1.573, 4.54, -2.798], [-4.718, -0.908, -2.798], [-6.291, 1.816, -2.798], [-1.573, -0.908, -2.798], [-3.145, 1.816, -2.798], [-4.718, 4.54, -2.798], [-4.718, -2.724, -2.226], [-6.291, 0.0, -2.226], [-3.145, 0.0, -2.226], [-4.718, 2.724, -2.226], [0.0, 0.0, -2.226], [-1.573, 2.724, -2.226], [-3.145, 5.448, -2.226], [-4.718, -2.724, -0.334], [-6.291, 0.0, -0.334], [-3.145, 0.0, -0.334], [-4.718, 2.724, -0.334], [0.0, 0.0, -0.334], [-1.573, 2.724, -0.334], [-3.145, 5.448, -0.334], [-6.291, -3.632, 0.334], [-1.573, 4.54, 0.334], [-4.718, -0.908, 0.334], [-6.291, 1.816, 0.334], [-1.573, -0.908, 0.334], [-3.145, 1.816, 0.334], [-4.718, 4.54, 0.334], [-6.291, -3.632, 2.3], [-1.573, 4.54, 2.3], [-4.718, -0.908, 2.3], [-6.291, 1.816, 2.3], [-1.573, -0.908, 2.3], [-3.145, 1.816, 2.3], [-4.718, 4.54, 2.3], [-4.718, -2.724, 2.872], [-6.291, 0.0, 2.872], [-3.145, 0.0, 2.872], [-4.718, 2.724, 2.872], [0.0, 0.0, 2.872], [-1.573, 2.724, 2.872], [-3.145, 5.448, 2.872], [-4.716, -2.723, 4.768], [-6.29, 0.001, 4.764], [-3.152, 0.006, 4.767], [-4.722, 2.723, 4.764], [0.003, -0.002, 4.77], [-1.576, 2.727, 4.767], [-3.149, 5.445, 4.782], [-6.293, -3.628, 5.428], [-1.56, 4.539, 5.417], [-4.724, -0.906, 5.437], [-6.285, 1.811, 5.443], [-1.579, -0.895, 5.405], [-3.152, 1.823, 5.437], [-4.73, 4.527, 5.421], [-3.149, 5.452, 7.778], [-4.734, -0.906, 7.386], [-3.153, 1.825, 7.386], [-6.28, 1.814, 7.396], [-1.577, 4.556, 7.407], [-1.586, -0.912, 7.39], [-4.71, 4.529, 7.418], [-6.295, -3.624, 7.375], [-1.564, 8.175, 7.942], [-4.722, -2.717, 7.976], [-1.582, 2.726, 7.976], [-3.169, 0.013, 7.966], [-6.289, 0.006, 8.024], [-4.718, 2.706, 8.036], [-4.69, -2.723, 9.83], [-1.575, 8.16, 9.786], [-1.595, 2.749, 9.83], [-6.29, -3.645, 10.543], [-3.174, 0.023, 9.822], [-6.297, -0.017, 9.911], [-4.737, 2.696, 9.94], [-4.691, -0.936, 10.623], [-6.376, 1.8, 10.63], [-3.102, 1.82, 10.642], [-1.577, -0.712, 10.616], [-1.441, 4.424, 10.794], [-4.88, 4.465, 10.744], [-3.163, 5.482, 10.688], [-3.2, 5.674, 12.813], [-2.104, 0.284, 12.855], [-7.334, 2.009, 13.046], [-4.24, -1.504, 13.069], [-2.736, 2.901, 13.014], [-6.908, -0.719, 13.208], [-5.338, 3.912, 13.177], [-4.768, 1.129, 13.288], [-6.307, -3.346, 13.194], [-1.613, -1.058, 15.243], [-2.713, 4.461, 15.315], [-5.832, -4.638, 15.544], [-3.753, -2.855, 15.501], [-4.244, -0.1, 15.516], [-6.961, 0.766, 15.576], [-6.334, -1.978, 15.651], [-4.784, 2.547, 15.571], [-2.196, 1.679, 15.425], [-4.692, 1.183, 17.949], [-6.257, -3.343, 17.999], [-3.108, 5.748, 17.784], [-7.333, 2.079, 18.01], [-2.602, 2.977, 17.711], [-4.176, -1.56, 17.892], [-6.817, -0.586, 18.002], [-2.086, 0.312, 17.715], [-5.242, 3.96, 17.911], [-6.995, 0.749, 20.408], [-2.272, 1.655, 20.216], [-3.863, -2.87, 20.318], [-4.388, -0.152, 20.341], [-5.932, -4.658, 20.462], [-2.773, 4.439, 20.112], [-4.857, 2.522, 20.27], [-6.456, -1.997, 20.456], [-1.741, -1.076, 20.138]]}}], "run_times": ["structure search with the learned potential PET-MAD (180 atoms): 750 s on 16 vCPUs (Intel Xeon).", "r²SCAN relaxation in our DFT code (180 atoms): 392 s on 16 vCPUs (Intel Xeon).", "r²SCAN single point in our DFT code (180 atoms): 828 s on 16 vCPUs (AMD EPYC)."]}